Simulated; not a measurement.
{"title": "The residual resistivity of TaSi2 (C40) with vacancies on sites of Ta, 5.8 for each 100 of all its sites, which is 17% of its Ta sites", "composition, at.%": {"Ta": 29.2, "Si": 70.8}, "the perfect crystal": "TaSi2 (C40), P6_222 (180)", "series": ["The residual resistivity of TaSi2 (C40) with vacancies on sites of Ta", "The residual resistivity of TaSi2 (C40) with defects, about 6 for each 100 of all the crystal's sites", "The residual resistivity of silicides with vacancies on sites of the other element, about 6 for each 100 of all the crystal's sites"], "method": "The Kubo–Greenwood formula, summed by our own script on the levels and velocities of plane-wave PAW DFT in VASP 6.6.1, in r²SCAN, PBEsol and LDA, all on structures that PBEsol relaxed at 400 eV on 2×2×2 k-points. Each method has one self-consistent run on each cell, on 8 other inequivalent k-points, at 400 eV, with a Gaussian smearing of 0.1 eV and the PBE PAW datasets Si and Ta. The runs have no spin, and no moments were tried. A periodic cell conducts perfectly by itself, so each one's conductivity, as a mean over directions, was summed with an added scattering rate η of 0.1 to 0.5 eV (a Lorentzian's half width), and fitted to 1/(ρ + aη) + cη. The result is the cells' mean ρ, and the extrapolation is our own. The atoms are at rest, so it leaves out phonons, as well as grain boundaries, surfaces, spin–orbit coupling and localisation beyond the cell.", "structures found by": "Three supercells of different shapes each had 63 Ta and 126 Si sites. In each, 11 random Ta atoms were taken out. Each cell was shaken and relaxed on the learned potential PET-MAD, and PBEsol then relaxed its atoms and its cell. The disorder is frozen in, and wasn't annealed. We didn't calculate whether the crystal would hold so much, or would hold it in this form, so a real film may instead have other defects, clusters or a second phase.", "our tests": "We compared about 680 of our results with about 3 defects for each 100 sites, in PBEsol, with the dilute limit by another method and program, which they needn't match exactly. In hosts with ample carriers, about 530 defects with no spin gave a median of 0.99 times that limit, with four fifths between 0.78 and 1.22 times, and all between 0.3 and 2.5. Another 70 weak scatterers, whose limit is under 5 µΩ·cm, gave 0.8 to 2.3 times, and 34 that were run with spin 0.2 to 1.9. In semimetals and other hosts with few carriers, 46 gave 0.1 to 3.3 times. That leaves out the cases that we call unresolved and ten whose guests lay in another place, and no larger amount was compared. The functionals share these errors, so their spread is no bound on them.", "lab check": "This method narrowly passed its lab check on crystals. r²SCAN (or PBEsol, for three with moments) was off by a factor of 1.32 on average, where our limit for passing is 1.35, against the measured residual resistivities of 21 crystals with 2 to 26% of vacancies or solutes. It gave 0.6 to 1.3 times the measured value, but 3.5 times for one nitride whose perfect crystal is unstable. It put in the right order all ten pairs that differ only in amount, and whose measured values differ by over 20%. None had interstitials or exchanged atoms, and none was of NiAl, TiN, Ru, Mo, Rh or Ir.", "results": {"r²SCAN": {"the residual resistivity, in µΩ·cm": 182, "the same from each cell alone, µΩ·cm": [165, 209, 172], "the same from η of 0.2 to 0.6 eV, µΩ·cm": 185, "the same for the perfect crystal, which should give zero, µΩ·cm": 5.6, "states at the Fermi level, per eV and atom": 0.27, "the perfect crystal's states there": 0.34}, "PBEsol": {"the residual resistivity, in µΩ·cm": 181, "the same from each cell alone, µΩ·cm": [165, 204, 173], "the same from η of 0.2 to 0.6 eV, µΩ·cm": 184, "the same for the perfect crystal, which should give zero, µΩ·cm": 6.5, "states at the Fermi level, per eV and atom": 0.29, "the perfect crystal's states there": 0.38}, "LDA": {"the residual resistivity, in µΩ·cm": 182, "the same from each cell alone, µΩ·cm": [166, 206, 175], "the same from η of 0.2 to 0.6 eV, µΩ·cm": 185, "the same for the perfect crystal, which should give zero, µΩ·cm": 6.4, "states at the Fermi level, per eV and atom": 0.3, "the perfect crystal's states there": 0.37}}, "the methods' range, as % of their mean": 1, "the resistivity over the number of defects for each 100 of all the sites, µΩ·cm": {"r²SCAN": 31, "PBEsol": 31, "LDA": 31}, "each element's rough share of the states at the Fermi level within the atoms' spheres, in r²SCAN, %": {"Ta": 75, "Si": 25}, "the relaxed cells, in PBEsol": {"density, g/cm³": 8.1, "the perfect crystal's density, g/cm³": 9.16, "swelling over the perfect crystal with as many sites, % by volume (unsure by 0.5 points or more)": -2.0, "the largest principal strain of any cell against the perfect crystal, at equal volumes, % (unsure by up to 2 points)": 0.7, "rms move of the atoms from their sites, Å": 0.1, "shortest and typical distance from an atom of the first element to the nearest of the second, Å": {"Ta–Ta": [3.12, 3.17], "Ta–Si": [2.51, 2.58], "Si–Si": [2.42, 2.53]}}, "the first cell": {"vectors, Å": [[-11.786, 4.103, -0.015], [2.332, 4.077, -13.113], [-7.071, -12.283, -6.586]], "atoms, Å": [["Si", -9.27, -1.81, -16.32], ["Si", -12.88, -0.63, -14.35], ["Si", -13.01, -4.71, -5.42], ["Si", -11.8, -2.66, -16.38], ["Si", -8.25, -3.38, -14.34], ["Si", -12.91, -7.54, -5.39], ["Si", -7.0, -5.47, -9.95], ["Si", -10.67, -4.74, -7.67], ["Si", -8.12, -4.74, -12.07], ["Si", -9.42, -6.87, -9.87], ["Si", -5.9, -7.4, -7.59], ["Si", -8.29, -7.51, -12.04], ["Si", -4.6, -1.92, -16.22], ["Si", -8.21, -0.59, -14.29], ["Si", -8.33, -4.67, -5.44], ["Si", -6.9, -2.76, -16.41], ["Si", -3.68, -3.44, -14.31], ["Si", -8.2, -7.55, -5.49], ["Si", -9.43, -1.31, -9.86], ["Si", -13.03, -0.66, -7.67], ["Si", -10.55, -0.63, -12.04], ["Si", -11.8, -2.79, -9.87], ["Si", -8.27, -3.33, -7.58], ["Si", -10.65, -3.46, -12.06], ["Si", -9.48, -1.38, -3.34], ["Si", -10.68, 3.41, -14.28], ["Si", -10.48, -0.65, -5.51], ["Si", -11.62, -2.6, -3.19], ["Si", -5.99, 0.53, -14.3], ["Si", -10.65, -3.47, -5.37], ["Si", -14.19, -1.3, -9.88], ["Si", -5.93, -4.88, -7.58], ["Si", -3.53, -4.75, -12.04], ["Si", -4.82, -6.77, -9.95], ["Si", -12.96, -3.47, -7.65], ["Si", -15.42, -3.42, -12.06], ["Si", -14.18, -1.36, -3.33], ["Si", -3.78, -0.71, -14.2], ["Si", -3.59, -4.77, -5.47], ["Si", -2.35, -2.8, -16.52], ["Si", -10.6, 0.65, -14.38], ["Si", -15.21, -3.4, -5.4], ["Si", -4.76, -1.3, -9.84], ["Si", -8.29, -0.77, -7.6], ["Si", -5.9, -0.76, -12.11], ["Si", -7.08, -2.8, -9.84], ["Si", -3.52, -3.46, -7.63], ["Si", -5.89, -3.28, -12.14], ["Si", -4.76, -1.32, -3.29], ["Si", -6.06, 3.35, -14.2], ["Si", -5.92, -0.65, -5.44], ["Si", -7.25, -2.72, -3.3], ["Si", -1.19, 0.62, -14.23], ["Si", -6.1, -3.51, -5.44], ["Si", -7.08, 2.79, -9.85], ["Si", -10.66, 3.47, -7.67], ["Si", -8.26, 3.3, -12.15], ["Si", -9.42, 1.3, -9.88], ["Si", -5.91, 0.75, -7.57], ["Si", -8.29, 0.74, -12.14], ["Si", -7.0, 2.7, -3.35], ["Si", -10.66, 3.48, -1.15], ["Si", -8.15, 3.38, -5.5], ["Si", -9.44, 1.31, -3.3], ["Si", -5.85, 0.65, -1.1], ["Si", -8.26, 0.63, -5.46], ["Si", -11.79, 2.79, -9.87], ["Si", -3.6, -0.65, -7.66], ["Si", -1.15, -0.68, -12.04], ["Si", -2.37, -2.8, -9.84], ["Si", -10.57, 0.66, -7.68], ["Si", -13.05, 0.62, -12.09], ["Si", -11.81, 2.81, -3.32], ["Si", -3.6, -0.64, -1.1], ["Si", -1.17, -0.63, -5.48], ["Si", -2.41, -2.82, -3.29], ["Si", -8.26, 4.7, -14.26], ["Si", -13.07, 0.66, -5.51], ["Si", -2.36, 2.82, -9.85], ["Si", -5.9, 3.31, -7.57], ["Si", -3.52, 3.42, -12.02], ["Si", -4.75, 1.29, -9.83], ["Si", -1.14, 0.67, -7.65], ["Si", -3.62, 0.64, -12.03], ["Si", -9.44, -9.48, -9.87], ["Si", -13.06, -8.82, -7.68], ["Si", -10.57, -8.84, -12.06], ["Si", -4.82, 1.42, -3.37], ["Si", -1.1, 0.68, -1.1], ["Si", -3.7, 0.68, -5.48], ["Si", -11.71, -5.3, -16.44], ["Si", -15.36, -4.75, -14.25], ["Si", -12.94, -4.77, -18.63], ["Si", -7.06, 5.41, -9.87], ["Si", -10.55, -7.51, -14.24], ["Si", -5.96, 4.71, -12.04], ["Si", -11.81, -5.41, -9.86], ["Si", -15.48, -4.73, -7.63], ["Si", -12.94, -4.77, -12.05], ["Si", -14.17, -6.87, -9.85], ["Si", -10.55, -7.55, -7.65], ["Si", -13.01, -7.58, -12.04], ["Si", -9.42, 6.92, -9.86], ["Si", -8.28, -8.82, -14.22], ["Si", 1.19, 3.43, -12.03], ["Si", 0.0, 1.31, -9.85], ["Si", -8.19, 4.74, -7.67], ["Si", -10.67, 4.73, -12.07], ["Si", -16.6, -5.5, -9.75], ["Si", -8.29, -8.83, -7.69], ["Si", -5.83, -8.81, -12.02], ["Si", -6.99, -10.87, -9.78], ["Si", -15.3, -7.53, -7.7], ["Si", -10.66, 4.77, -5.47], ["Si", -14.17, -1.22, -16.46], ["Si", -5.83, -5.02, -13.82], ["Si", -5.92, -9.1, -5.86], ["Si", -4.71, -6.85, -16.42], ["Si", -12.89, -3.44, -14.25], ["Si", -15.37, -3.36, -18.68], ["Si", -7.02, -5.27, -16.41], ["Si", -10.49, -4.71, -14.32], ["Si", -8.34, -4.76, -18.52], ["Si", -9.4, -6.8, -16.43], ["Si", -5.84, -7.45, -14.19], ["Si", -1.26, 4.74, -12.01], ["Ta", -15.32, -6.15, -5.49], ["Ta", -10.58, -2.02, -14.18], ["Ta", -10.62, -6.12, -12.06], ["Ta", -8.3, -6.09, -7.68], ["Ta", -7.08, -8.17, -9.86], ["Ta", -10.62, -6.12, -5.51], ["Ta", -12.97, -2.05, -12.06], ["Ta", -10.66, -2.06, -7.69], ["Ta", -9.41, -4.11, -9.88], ["Ta", -12.91, -2.01, -5.49], ["Ta", -15.32, -2.06, -7.7], ["Ta", -14.2, -4.09, -9.86], ["Ta", -1.24, -2.05, -14.22], ["Ta", -8.27, -2.04, -12.04], ["Ta", -5.9, -2.07, -7.63], ["Ta", -4.74, -4.06, -9.81], ["Ta", -3.61, 2.01, -14.22], ["Ta", -4.82, -4.1, -3.26], ["Ta", -10.65, 2.04, -12.05], ["Ta", -8.27, 2.02, -7.67], ["Ta", -7.09, -0.01, -9.84], ["Ta", -10.62, 2.05, -5.49], ["Ta", -8.26, 2.02, -1.11], ["Ta", -7.13, -0.03, -3.21], ["Ta", -3.51, -2.06, -12.0], ["Ta", -1.19, -2.04, -7.66], ["Ta", -11.79, 0.0, -9.85], ["Ta", -3.57, -2.02, -5.47], ["Ta", -1.2, -2.02, -1.11], ["Ta", -11.81, 0.04, -3.36], ["Ta", -5.92, 1.99, -12.03], ["Ta", -3.53, 2.05, -7.68], ["Ta", -2.37, 0.0, -9.85], ["Ta", -10.62, -10.24, -7.69], ["Ta", -2.38, 0.04, -3.29], ["Ta", -8.28, 6.12, -12.08], ["Ta", -12.92, -6.17, -14.26], ["Ta", -4.73, 4.1, -9.83], ["Ta", -15.33, -6.14, -12.05], ["Ta", -12.98, -6.14, -7.67], ["Ta", -11.79, -8.17, -9.85], ["Ta", -1.21, 2.03, -12.03], ["Ta", 1.17, 2.08, -7.65], ["Ta", -9.43, 4.1, -9.87], ["Ta", -1.19, 2.05, -5.46], ["Ta", -9.41, 4.07, -3.34], ["Ta", -5.95, -6.15, -18.61], ["Ta", -15.27, -2.04, -14.24], ["Ta", -14.13, -4.1, -16.44], ["Ta", -10.63, -6.17, -18.63], ["Ta", -8.19, -6.11, -14.25], ["Ta", -7.06, -8.19, -16.42]]}, "run_times": ["relaxations with the learned potential PET-MAD, and not DFT, 4 runs (178 to 189 atoms): 24 to 55 s each on 4 vCPUs (AMD EPYC, Intel Xeon).", "PBEsol relaxation, in VASP, 6 runs (178 to 189 atoms): 572 to 2,583 s each on 32 vCPUs (AMD EPYC).", "r²SCAN single point with optical matrix elements, in VASP, 6 runs (178 to 189 atoms): 998 to 1,994 s each on 32 vCPUs (AMD EPYC, Intel Xeon).", "PBEsol single point with optical matrix elements, in VASP, 6 runs (178 to 189 atoms): 645 to 1,079 s each on 32 vCPUs (AMD EPYC).", "LDA single point with optical matrix elements, in VASP, 6 runs (178 to 189 atoms): 463 to 1,796 s each on 32 vCPUs (AMD EPYC, Intel Xeon)."]}